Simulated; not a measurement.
{"series": "Knocking atoms off AlN(0001), with three F for every four top Al atoms, along the normal", "what_changes": "the kicked atoms", "about": "These values are gathered from the members' own records, and the series may have further members that aren't given here. A pair of members is compared in the methods that have both. The methods disagree on it if two put it in opposite orders, each by more than any stated margin, and it's otherwise too close to tell if one is within that margin. Signs are counted likewise. A percentage is null where the mean size is within the margin. Agreement between methods doesn't show that they're right.", "quantities": [{"quantity": "the least kick that takes it off, in eV", "methods_and_checks": ["Molecular dynamics in r²SCAN in VASP, on few k-points, with each threshold found to within 3%. Where surfaces are compared, each has one site, chosen for its few bonds to the host, and beside a foreign atom if any is. It needn't be the easiest site. A group's atoms all get the same velocity, and the threshold for a recoil of just one of them could be quite different. A sample was searched again in other functionals. Three thresholds in r²SCAN were checked against electron-beam damage. A threshold's largest part is the energy to free an atom, which was checked by 24 elements' cohesive energies, without zero-point or spin–orbit terms. In r²SCAN those are a mean of 0.36 eV (6%) off, and the differences between elements 0.51 eV (25%), of which 94% have the right sign. The three thresholds meet the marks that were set beforehand, and those differences miss theirs, of 20%. Neither check has a surface of this sort, so it's unchecked."], "members": [{"member": "Al from atom 86, with 5 bonds to F and N", "note": "AlF₂ leaves.", "r²SCAN": 9.78}, {"member": "AlF from atom 84, with 4 bonds to Al and N", "note": "AlF₂ leaves.", "r²SCAN": 13.3}, {"member": "AlF from atom 86, with 5 bonds to Al, F and N", "note": "AlF₂ leaves.", "r²SCAN": 12.8, "PBEsol": 12.1, "RPBE": 11.3}, {"member": "AlF from atom 91, with 3 bonds to N", "r²SCAN": 13.0}, {"member": "AlF₂ from atom 86, with 5 bonds to Al and N", "note": "Its own record lists doubts.", "r²SCAN": 18.6}, {"member": "F from atom 105, with 2 bonds to Al", "note": "Its own record lists doubts.", "r²SCAN": 7.86}, {"member": "F from atom 109, with 1 bond to Al", "note": "Its own record lists doubts.", "r²SCAN": 7.64}, {"member": "N from atom 74, with 4 bonds to Al", "r²SCAN": 14.3}]}, {"quantity": "the frozen removal energy, in eV", "methods_and_checks": ["In VASP, on few k-points. The energy to take the kicked atoms far away with every atom frozen, theirs and the slab's, as single points on the r²SCAN structure. The slab and the free atoms are each neutral, and each the lowest that a few starting spins led to. The other methods start from r²SCAN's electronic states, and only rVV10 has long-range dispersion. Nothing relaxes, so it's more than a desorption energy. It can't be measured."], "members": [{"member": "Al from atom 86, with 5 bonds to F and N", "r²SCAN": 13.52, "r²SCAN+rVV10": 13.71, "PBEsol": 13.87, "RPBE": 12.34, "HSE06": 13.51}, {"member": "AlF from atom 84, with 4 bonds to Al and N", "r²SCAN": 10.1, "r²SCAN+rVV10": 10.35, "PBEsol": 9.93, "RPBE": 8.5, "HSE06": 9.99}, {"member": "AlF from atom 86, with 5 bonds to Al, F and N", "r²SCAN": 11.84, "r²SCAN+rVV10": 12.09, "PBEsol": 11.54, "RPBE": 10.03, "HSE06": 11.74}, {"member": "AlF from atom 91, with 3 bonds to N", "r²SCAN": 9.49, "r²SCAN+rVV10": 9.72, "PBEsol": 9.31, "RPBE": 8.19, "HSE06": 9.42}, {"member": "AlF₂ from atom 86, with 5 bonds to Al and N", "note": "Its own record lists doubts.", "r²SCAN": 13.87, "r²SCAN+rVV10": 14.17, "PBEsol": 13.32, "RPBE": 11.71, "HSE06": 13.84}, {"member": "F from atom 105, with 2 bonds to Al", "note": "Its own record lists doubts.", "r²SCAN": 7.14, "r²SCAN+rVV10": 7.2, "PBEsol": 7.33, "RPBE": 6.68, "HSE06": 6.93}, {"member": "F from atom 109, with 1 bond to Al", "note": "Its own record lists doubts.", "r²SCAN": 7.02, "r²SCAN+rVV10": 7.05, "PBEsol": 7.18, "RPBE": 6.68, "HSE06": 6.84}, {"member": "N from atom 74, with 4 bonds to Al", "r²SCAN": 11.1, "r²SCAN+rVV10": 11.19, "PBEsol": 11.18, "RPBE": 10.31, "HSE06": 10.94}], "agreement": {"margin": 0.1, "all methods": {"on_each_member's_sign": {"agree": 8, "disagree": 0}, "on_each_pair's_order": {"agree": 25, "disagree": 2, "too_close_to_tell": 1}}, "r²SCAN+rVV10 against r²SCAN": {"on_each_member's_sign": {"agree": 8, "disagree": 0}, "on_each_pair's_order": {"agree": 28, "disagree": 0}, "mean_difference": 0.175, "mean_absolute_difference_as_percent_of_the_mean_size": 1.7, "mean_absolute_difference_in_changes_between_members_as_percent_of_their_mean_size": 3.8}, "PBEsol against r²SCAN": {"on_each_member's_sign": {"agree": 8, "disagree": 0}, "on_each_pair's_order": {"agree": 27, "disagree": 1}, "mean_difference": -0.0525, "mean_absolute_difference_as_percent_of_the_mean_size": 2.4, "mean_absolute_difference_in_changes_between_members_as_percent_of_their_mean_size": 11.4}, "RPBE against r²SCAN": {"on_each_member's_sign": {"agree": 8, "disagree": 0}, "on_each_pair's_order": {"agree": 25, "disagree": 2, "too_close_to_tell": 1}, "mean_difference": -1.2, "mean_absolute_difference_as_percent_of_the_mean_size": 11.5, "mean_absolute_difference_in_changes_between_members_as_percent_of_their_mean_size": 25.1}, "HSE06 against r²SCAN": {"on_each_member's_sign": {"agree": 8, "disagree": 0}, "on_each_pair's_order": {"agree": 27, "disagree": 0, "too_close_to_tell": 1}, "mean_difference": -0.109, "mean_absolute_difference_as_percent_of_the_mean_size": 1.0, "mean_absolute_difference_in_changes_between_members_as_percent_of_their_mean_size": 2.8}}}]}